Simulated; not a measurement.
{"material": "amorphous Al₅₂Ti₄₀Sc₈ oxide", "family": "amorphous high-κ oxides", "design": {"base": "Al", "second": "Sc", "second_percent": 8, "third": "Ti", "third_percent": 40, "fourth": null, "fourth_percent": 0, "nitrogen": 0}, "nominal_atomic_percent": {"Al": 19.26, "O": 62.96, "Sc": 2.96, "Ti": 14.81}, "method": "One cell of this glass, which learned potentials quenched from the melt and DFT then relaxed. One cell's values scatter about the glass's. Springs kept the hot anions from pairing. So fast a quench leaves more disorder than a real glass has, and the composition may really crystallise or unmix. VASP then calculated the cells in r²SCAN+rVV10 at one k-point, without spin. A cell counts as relaxed if no force is over 0.15 eV/Å. A learned potential proposes how the ions follow a strain or a field, and directions in which it slides are pinned. That can leave one cell's modulus a fifth too high. The moduli are Voigt's averages, an upper bound. Neighbours are counted within 1.32 times the cation's usual distance to its three nearest anions, and their means are over the cations. The mean bond length averages each kind of bond's median. The formation energy is from the elements' crystals and molecules, whose runs had their own cutoff and k-meshes, with no correction. The electrons' responses are plain r²SCAN's. The spectrum is of independent electrons on a finer mesh, with the empty bands raised by HSE06's shift. Tauc's line is fitted where α is 30,000 to 200,000 per cm, and no gap is given where it ends well below the cells' lowest transitions. The index is at 633 nm, from ε∞ in a finite field, with that spectrum's dispersion.", "check_against_measurements": {"summary": "Against measurements on dense films and bulk glasses of oxides and oxynitrides, this method's mean error, and its root-mean-square error in a change, were: density 1% low and 5% (45 cases); Young's modulus 18% low and 21% (29 cases); index 1% high and 3% (34 cases); dielectric constant κ 3% low and 37% (76 cases); Tauc gap 13% low and 23% (31 cases, and 1 with no value). Over amorphous materials of all sorts, they were 1% high and 2% for 50 bond lengths, and 1% high and 13% for 53 coordination numbers. No formation energy or thermal conductivity was compared.", "properties": {"density": {"bar": "met", "least_change_taken_as_resolved": "12%"}, "Young's modulus": {"bar": "missed, with an error in a change of 21% (23% among films), against a bar of 11% and 64% for predicting no change", "least_change_taken_as_resolved": "26%"}, "refractive index": {"bar": "missed, with an error in a change of 4.1% among films, against a bar of 3.5% and 19% for predicting no change", "least_change_taken_as_resolved": "7%"}, "dielectric constant κ": {"bar": "missed, with an error in a change of 37% (45% among films), against a bar of 15% and 90% for predicting no change", "least_change_taken_as_resolved": "57%"}, "Tauc gap": {"bar": "missed, with an error in a change of 23%, against a bar of 9% and 39% for predicting no change", "least_change_taken_as_resolved": "26%"}, "mean bond length": {"bar": "missed, with an error in a change of 2.7% among films, against a bar of 2% and 22% for predicting no change", "least_change_taken_as_resolved": "4%"}, "mean coordination number": {"bar": "missed, with an error in a change of 13% (15% among films), against a bar of 10% and 69% for predicting no change", "least_change_taken_as_resolved": "17%"}}}, "atoms_in_the_cell": {"Al": 19, "O": 63, "Sc": 3, "Ti": 15}, "density_g_per_cm3": 3.615, "youngs_modulus_gpa": 153.815, "mean_coordination": 5.243, "mean_bond_length_angstrom": 1.904, "formation_energy_ev_per_atom": -3.291, "static_dielectric_constant": 15.994, "refractive_index": 2.043, "tauc_gap_ev": 4.206, "bulk_modulus_gpa": 129.592, "shear_modulus_gpa": 59.061, "electronic_dielectric_constant": 4.005, "hse06_gap_between_levels_at_gamma_ev": 4.206, "failures": [], "structure_from_the_learned_potential": {"cubic_cell_side_angstrom": 10.293, "positions_angstrom": {"Al": [[1.077, 6.769, 4.129], [4.433, 8.215, 4.129], [5.149, 4.382, 7.81], [0.185, 4.039, 10.191], [4.101, 10.063, 0.189], [8.607, 6.07, 5.312], [3.5, 3.756, 0.242], [9.219, 4.821, 2.695], [2.608, 7.843, 8.978], [0.845, 3.518, 4.599], [3.686, 0.476, 7.934], [1.205, 1.338, 9.707], [8.226, 2.241, 3.15], [6.816, 10.064, 8.903], [5.882, 0.717, 4.977], [1.981, 5.001, 2.141], [7.127, 8.528, 4.164], [6.098, 10.141, 2.066], [6.917, 3.405, 5.627]], "O": [[0.521, 4.972, 8.682], [7.368, 4.902, 4.824], [2.778, 3.196, 1.98], [0.15, 2.252, 8.321], [3.026, 7.036, 4.702], [1.912, 2.04, 4.439], [0.246, 10.236, 9.061], [8.199, 9.886, 10.139], [3.733, 4.004, 8.75], [4.784, 0.8, 6.421], [0.785, 8.646, 3.679], [0.039, 9.027, 1.159], [0.904, 7.455, 9.396], [8.864, 3.517, 9.636], [0.454, 3.724, 6.297], [9.621, 3.304, 3.685], [4.468, 1.732, 4.117], [9.11, 5.665, 6.956], [2.986, 4.017, 6.117], [1.882, 4.883, 3.965], [5.995, 6.178, 1.161], [8.015, 3.05, 6.922], [0.803, 7.348, 5.857], [3.164, 5.422, 0.864], [5.055, 10.24, 8.966], [5.179, 3.315, 0.69], [2.498, 9.78, 5.15], [2.651, 1.743, 7.21], [6.75, 8.455, 7.945], [1.486, 6.776, 2.333], [8.153, 6.282, 2.414], [7.39, 1.09, 1.994], [8.26, 7.762, 5.29], [9.505, 8.156, 7.734], [9.867, 5.807, 4.123], [1.966, 0.267, 2.48], [7.058, 1.702, 9.55], [6.47, 4.453, 8.928], [7.265, 9.919, 5.349], [7.023, 2.093, 4.483], [2.749, 9.222, 7.809], [7.704, 8.946, 2.485], [4.356, 7.291, 9.09], [5.329, 3.302, 6.375], [5.08, 5.843, 6.738], [4.648, 4.69, 3.865], [3.596, 8.254, 2.57], [2.334, 6.738, 7.545], [10.111, 10.22, 5.755], [9.573, 0.783, 3.259], [0.281, 4.657, 1.512], [5.692, 8.885, 0.829], [8.473, 7.282, 10.149], [4.521, 8.363, 6.041], [9.97, 1.456, 0.592], [8.125, 0.339, 7.749], [1.727, 3.11, 10.006], [5.898, 7.209, 3.878], [4.518, 0.73, 1.628], [2.899, 0.844, 9.652], [7.734, 3.768, 2.096], [5.523, 9.692, 3.746], [2.882, 8.68, 0.283]], "Sc": [[6.369, 5.299, 2.984], [4.311, 7.157, 0.922], [1.94, 3.56, 7.855]], "Ti": [[5.282, 7.57, 7.528], [3.662, 2.242, 5.742], [2.482, 8.311, 6.185], [9.094, 0.07, 1.657], [8.68, 9.388, 6.469], [6.824, 3.393, 0.039], [3.795, 5.352, 5.188], [9.763, 8.649, 9.582], [3.219, 1.621, 2.73], [8.934, 1.409, 9.195], [0.905, 0.127, 4.3], [9.385, 3.879, 7.577], [1.771, 8.585, 2.036], [0.393, 6.666, 7.64], [7.4, 7.439, 1.206]]}}, "structure_relaxed_by_dft": {"cubic_cell_side_angstrom": 10.292, "positions_angstrom": {"Al": [[1.063, 6.774, 4.119], [4.45, 8.195, 4.107], [5.14, 4.396, 7.807], [0.188, 4.032, 10.193], [4.108, 10.055, 0.197], [8.599, 6.062, 5.31], [3.501, 3.757, 0.239], [9.224, 4.807, 2.699], [2.621, 7.823, 8.979], [0.838, 3.531, 4.616], [3.695, 0.473, 7.94], [1.212, 1.338, 9.69], [8.227, 2.236, 3.161], [6.817, 10.05, 8.914], [5.866, 0.713, 4.97], [1.983, 5.001, 2.144], [7.127, 8.533, 4.156], [6.103, 10.146, 2.059], [6.918, 3.39, 5.641]], "O": [[0.518, 4.983, 8.691], [7.362, 4.89, 4.832], [2.779, 3.201, 1.979], [0.151, 2.265, 8.325], [3.006, 7.044, 4.686], [1.886, 2.042, 4.462], [0.24, 10.24, 9.046], [8.207, 9.881, 10.136], [3.726, 4.033, 8.751], [4.775, 0.791, 6.419], [0.796, 8.647, 3.68], [0.044, 9.036, 1.151], [0.912, 7.456, 9.377], [8.862, 3.539, 9.624], [0.458, 3.768, 6.313], [9.617, 3.302, 3.7], [4.446, 1.714, 4.131], [9.088, 5.678, 6.962], [2.985, 4.006, 6.105], [1.879, 4.886, 3.966], [6.013, 6.174, 1.163], [8.04, 3.021, 6.911], [0.802, 7.332, 5.856], [3.173, 5.423, 0.876], [5.067, 10.254, 8.972], [5.183, 3.316, 0.674], [2.461, 9.818, 5.202], [2.656, 1.75, 7.241], [6.743, 8.454, 7.934], [1.481, 6.777, 2.33], [8.168, 6.267, 2.419], [7.398, 1.091, 1.991], [8.252, 7.757, 5.287], [9.493, 8.149, 7.739], [9.859, 5.8, 4.127], [1.969, 0.262, 2.503], [7.078, 1.708, 9.557], [6.482, 4.452, 8.905], [7.248, 9.916, 5.354], [7.005, 2.088, 4.48], [2.815, 9.188, 7.805], [7.707, 8.945, 2.479], [4.366, 7.272, 9.094], [5.33, 3.299, 6.392], [5.05, 5.854, 6.733], [4.642, 4.703, 3.867], [3.599, 8.257, 2.563], [2.344, 6.734, 7.536], [10.078, 10.201, 5.745], [9.571, 0.792, 3.251], [0.286, 4.648, 1.517], [5.685, 8.902, 0.819], [8.491, 7.274, 10.15], [4.524, 8.36, 5.994], [9.974, 1.467, 0.582], [8.117, 0.331, 7.75], [1.734, 3.112, 9.996], [5.919, 7.203, 3.848], [4.52, 0.737, 1.635], [2.896, 0.826, 9.657], [7.737, 3.76, 2.1], [5.532, 9.685, 3.734], [2.884, 8.669, 0.28]], "Sc": [[6.365, 5.274, 2.98], [4.327, 7.154, 0.915], [1.934, 3.591, 7.85]], "Ti": [[5.256, 7.592, 7.517], [3.643, 2.23, 5.754], [2.477, 8.297, 6.174], [9.098, 0.087, 1.643], [8.652, 9.367, 6.468], [6.834, 3.408, 0.035], [3.776, 5.361, 5.193], [9.768, 8.644, 9.589], [3.217, 1.619, 2.726], [8.933, 1.418, 9.163], [0.904, 0.147, 4.321], [9.365, 3.907, 7.589], [1.772, 8.586, 2.043], [0.385, 6.667, 7.638], [7.426, 7.424, 1.223]]}}, "run_times": ["melt and quench on the learned potential PET-MAD-S 1.6 (with VASP's single points, to correct its pressure), 6 runs (97 to 100 atoms): 4,310 to 6,159 s each on 4 vCPUs (AMD EPYC).", "r²SCAN+rVV10 relaxation in VASP, 6 runs (97 to 100 atoms): 573 to 7,699 s each on 16 vCPUs (AMD EPYC, Intel Xeon).", "r²SCAN response to a field in VASP, 4 runs (97 to 100 atoms): 1,252 to 1,912 s each on 16 vCPUs (AMD EPYC).", "r²SCAN+rVV10 force constants in VASP, 4 runs (97 to 100 atoms): 495 to 1,431 s each on 16 vCPUs (AMD EPYC, Intel Xeon).", "r²SCAN+rVV10 elastic constants in VASP, 5 runs (97 to 100 atoms): 977 to 3,124 s each on 16 vCPUs (AMD EPYC, Intel Xeon).", "HSE06 levels in VASP, 4 runs (97 to 100 atoms): 132 to 236 s each on 16 vCPUs (AMD EPYC, Intel Xeon).", "r²SCAN optical spectrum in VASP, 4 runs (97 to 100 atoms): 499 to 1,537 s each on 16 vCPUs (AMD EPYC, Intel Xeon)."]}